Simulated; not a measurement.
{"series": "Cd in place of B at the dislocations of BP", "what_changes": "the dislocation", "about": "These values are gathered from the members' own records, and the series may have further members that aren't given here. A pair of members is compared in the methods that have both. The methods disagree on it if two put it in opposite orders, each by more than any stated margin, and it's otherwise too close to tell if one is within that margin. Signs are counted likewise. A percentage is null where the mean size is within the margin. Agreement between methods doesn't show that they're right.", "quantities": [{"quantity": "the binding energy at the best place found, with the Fermi level at mid-gap unless a note says otherwise, in eV (positive for attraction)", "methods_and_checks": ["Plane-wave PAW DFT, on periodic arrays of dislocations 1 to 4 nm apart. r²SCAN relaxed the structures, and the other methods are single points. This kind of calculation missed its small check against measurements. In Si, r²SCAN binds neutral O 44% and neutral B 90% more strongly than measured, and neutral Au 53% more weakly, though measurements average over sites. A weaker check of sites, mostly against images of nitride alloys, passed with 9 of 10: in eight cases in GaN, AlN and diamond (four from one experiment) r²SCAN puts the solute on the observed side of the core, as its size alone would, and in GaN it picks the dislocation that gathers more Al, but not the one that gathers more Mg. Binding energies in other hosts, and the charge levels, are unchecked."], "members": [{"member": "30° Shockley partial (B core)", "note": "Its charge is 0 at the core and −1 in the perfect crystal.", "r²SCAN": 1.37, "HSE06": 1.29, "dielectric-dependent r²SCAN hybrid": 1.37}, {"member": "30° Shockley partial (P core)", "note": "Its charge is −1 at the core and −1 in the perfect crystal. Its record lists doubts.", "r²SCAN": 1.79, "HSE06": 1.82, "dielectric-dependent r²SCAN hybrid": 1.83}], "agreement": {"margin": 0.03, "all methods": {"on_each_member's_sign": {"agree": 2, "disagree": 0}, "on_each_pair's_order": {"agree": 1, "disagree": 0}}, "HSE06 against r²SCAN": {"on_each_member's_sign": {"agree": 2, "disagree": 0}, "on_each_pair's_order": {"agree": 1, "disagree": 0}, "mean_difference": -0.025, "mean_absolute_difference_as_percent_of_the_mean_size": 3.5, "mean_absolute_difference_in_changes_between_members_as_percent_of_their_mean_size": 26.2}, "dielectric-dependent r²SCAN hybrid against r²SCAN": {"on_each_member's_sign": {"agree": 2, "disagree": 0}, "on_each_pair's_order": {"agree": 1, "disagree": 0}, "mean_difference": 0.02, "mean_absolute_difference_as_percent_of_the_mean_size": 1.3, "mean_absolute_difference_in_changes_between_members_as_percent_of_their_mean_size": 9.5}}}]}